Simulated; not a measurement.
{"formula": "Cs2ZnI4", "space_group": "Pnma", "property": "electronic permittivity and Born charges", "method": {"name": "HSE06 perturbation theory, with the ions held, on the structure from r²SCAN+rVV10", "program": "dft", "known_error": "In our tests of HSE06 on 19 crystals without moments, the electronic permittivity was typically 2% from the measured one, and at worst 35% too low."}, "notes": ["The indices and the reflectance, at normal incidence, hold well below the gap and above the vibrations, and the polarisability is by Clausius and Mossotti's relation. A single permittivity is a mean over directions, and the single index and the reflectance follow from the mean electronic permittivity. The principal indices are listed lowest first, and the birefringence is their spread.", "Tensors have x along a and y in the plane of a and b, and a Born tensor is that of the atom at its site's listed position, with a row for each direction of the field. An element's sites are numbered in the structure's order.", "The structure's stability wasn't tested in HSE06.", "The values leave out spin–orbit coupling.", "The remaining notes are on the crystal's structure and ground state.", "The gap of a halide in r²SCAN+rVV10 is typically 25 to 35% too narrow, by our tests.", "With spin–orbit coupling a gap in r²SCAN+rVV10 is usually too narrow, so it needn't be nearer the real one than the gap without."], "caution": "Some of these results are doubtful; see the notes after them.", "structure": {"cell": {"a": 10.803, "b": 8.212, "c": 14.241}, "sites": [["Cs", "4c", 0.0258, 0.25, 0.1633], ["Cs", "4c", 0.3684, 0.25, 0.8996], ["Zn", "4c", 0.263, 0.25, 0.578], ["I", "4c", 0.0023, 0.25, 0.8949], ["I", "4c", 0.1882, 0.25, 0.404], ["I", "8d", 0.1685, 0.5088, 0.6539]], "relaxed_in": "r²SCAN+rVV10", "starting_structure": "a calculated one from the Materials Project"}, "values": {"electronic_permittivity": 3.25, "refractive_index": 1.8, "principal_refractive_indices": [1.791, 1.806, 1.816], "birefringence": 0.025, "reflectance_below_the_gap": 0.082, "electronic_polarisability_Å3_per_formula_unit": 32.4, "electronic_permittivity_tensor": [[3.26, 0, 0], [0, 3.3, 0], [0, 0, 3.21]], "born_charges_e": [{"site": "Cs1", "mean": 1.34, "tensor": [[1.37, 0, 0.04], [0, 1.3, 0], [0.03, 0, 1.36]]}, {"site": "Cs2", "mean": 1.36, "tensor": [[1.46, 0, 0.01], [0, 1.33, 0], [-0.01, 0, 1.29]]}, {"site": "Zn", "mean": 1.89, "tensor": [[1.91, 0, 0.07], [0, 1.95, 0], [0.11, 0, 1.81]]}, {"site": "I1", "mean": -1.14, "tensor": [[-1.72, 0, 0.04], [0, -0.83, 0], [0.05, 0, -0.87]]}, {"site": "I2", "mean": -1.15, "tensor": [[-0.94, 0, -0.23], [0, -0.88, 0], [-0.27, 0, -1.64]]}, {"site": "I3", "mean": -1.15, "tensor": [[-1.05, 0.17, 0.16], [0.26, -1.43, -0.35], [0.12, -0.31, -0.98]]}]}, "ground_state": {"method": "r²SCAN+rVV10", "program": "dft", "energy_above_hull_meV_per_atom": 0, "magnetic_order": "none"}, "notes_on_the_results": {"notes": ["Those differ slightly, which adds to the error of any difference between the runs, and can by itself fail a check.", "The field's k-mesh was a little too coarse. So HSE06's response is corrected by two thirds of the change that r²SCAN shows from that mesh to a converged one, since HSE06's electronic permittivity changed by about that share in our tests. Uncorrected, the mean electronic permittivity is 3.23.", "The remaining notes are on the crystal's structure and ground state.", "The ground state's band edges weren't searched for again with spin–orbit coupling, so its gap with that may be too wide."]}, "run_times": {"this_property": ["HSE06 single point (28 atoms, 4 k-points): 42 s on 16 vCPUs (Intel Xeon).", "HSE06 DFPT permittivity and Born charges with their ground state (28 atoms, 4 k-points): 54 min on 32 vCPUs (Intel Xeon).", "r²SCAN DFPT permittivity and Born charges with their ground state (28 atoms, 4 k-points): 3.4 min on 16 vCPUs (Intel Xeon).", "r²SCAN DFPT permittivity and Born charges with their ground state (28 atoms, 12 k-points, further k-points of its own for the field's response): 3.4 min on 16 vCPUs (Intel Xeon).", "Together these used 31 vCPU-hours."]}}